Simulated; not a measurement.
{"formula": "ZnGa2O4", "space_group": "Fd-3m", "property": "a calculation that gave no result", "of": {"calculation": "a search for hops in a learned potential", "settings": {"ion": "O", "by": "interstitial"}}, "method": {"name": "a search for hops in a learned potential, for the crystal as relaxed in r²SCAN", "program": "UPET 0.3.1, and the DFT code"}, "notes": ["The remaining notes are on the crystal's structure and ground state.", "The gap in r²SCAN is typically 20 to 30% too narrow, by our tests."], "caution": "The crystal's structure or ground state is in some doubt; see the notes after the results.", "structure": {"origin_choice": 2, "cell": {"a": 8.328}, "sites": [["Zn", "8a", 0.125, 0.125, 0.125], ["Ga", "16d", 0.5, 0.5, 0.5], ["O", "32e", 0.2616, 0.2616, 0.2616]], "relaxed_in": "r²SCAN", "starting_structure": "a calculated one from the Materials Project"}, "ground_state": {"method": "r²SCAN", "program": "dft", "energy_above_hull_meV_per_atom": 0, "magnetic_order": "none"}, "notes_on_the_results": {"notes": ["No barrier is given for interstitial O, since the search in the learned potential failed to reach the saddle of a hop that may decide the barrier, and a second search, in PET-OMat, gave no sound path either. So DFT had no sound path to calculate. The search ran in the learned potential PET-MAD, in a supercell of 56 atoms that repeats every 8.3 Å, with the crystal's lattice held. The interstitial and its saddles were then relaxed again in a cell of 224 atoms (14.4 Å), whose energies are given. The potential has no notion of charge. The interstitial is at (0.29, 0.05, 0.05), with 1 Ga at 1.92 Å, 1 Zn at 1.96 Å and 1 O at 1.43 Å. Energies are counted from the interstitial's lowest form. The lowest hop is one in which 2 atoms move together, by 0.80 and 0.80 Å, with its saddle at 0.25 eV. Of 17 candidate hops, 3 were followed to a saddle, and 2 of those proved to be several hops in a row. Halfway along, and roughly relaxed by the potential in the smaller cell, 2 hops whose saddles weren't reached lie at 0.17 eV and 0.34 eV. The search broke down there, so that is no result. One of their bands had its highest image at 1.18 eV when given up, which is no result either. The search was then repeated with PET-OMat as the potential. As the potential relaxes them, without DFT, the hops that it followed to a saddle cross the crystal in all three directions at 0.73 eV, which is at best an upper limit. That figure doesn't count as a value. Halfway along, and roughly relaxed by the potential in the smaller cell, one hop whose saddle wasn't reached lies at 0.04 eV. The search broke down there, so that is no result. Its band had its highest image at 1.45 eV when given up, which is no result either. Every barrier, place, length and energy here, but the perfect crystal's, comes from structures that the learned potential relaxed and DFT didn't. Fixed settings of the search for hops, unless a run says otherwise: BFGS relaxes the defect's forms to 0.015 eV/Å or for 150 steps, whichever comes first. A band starts with 5 to 9 images between its ends, and has springs of 1 eV/Å² and the improved tangent. FIRE moves it to 0.3 eV/Å or for 25 steps, and then, with its top image climbing and looser limits for the others, to 0.04 eV/Å or for 80 steps. A band that passes a resting place is split there. A top image that hasn't settled is then moved on its own, by BFGS. A hop is given up if its ends relax to other places, if over 0.12 eV/Å is left on its top image, or if an atom jumps over 2.2 Å between images. In a larger cell BFGS relaxes each form and saddle to 0.01 eV/Å or for 110 steps, with a saddle kept from moving along its band. Any band still running 120 minutes into the search is stopped, and so is any relaxation at 180 minutes. Within one search, any second potential only recalculates the energies, with no atom moved, and its figures aren't given here.", "The remaining notes are on the crystal's structure and ground state.", "Learned potentials relaxed some other structures of this formula and put them higher, and DFT didn't calculate them, so one may still be lower."]}, "run_times": {"this_calculation": ["The learned potential PET-MAD, relaxations and nudged elastic bands for an interstitial's hops (57 atoms, at least 3 paths, minima and saddles relaxed again with 225 atoms): 19 min on 16 vCPUs (Intel Xeon).", "The learned potential PET-OMat, relaxations and nudged elastic bands for an interstitial's hops (57 atoms, at least 5 paths, minima and saddles relaxed again with 225 atoms): 20 min on 16 vCPUs (AMD EPYC).", "Together these used 11 vCPU-hours."]}}